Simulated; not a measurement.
{"material": "SrZr₀.₂₅Ti₀.₇₅O₃/Ba₀.₅Pb₀.₅HfO₃ on PrScO₃(001)", "family": "junctions of perovskite oxides", "design": {"substrate": "PrScO3", "face": "001", "first": "SrZr0.25Ti0.75O3", "second": "Ba0.5Pb0.5HfO3"}, "junction": "SrZr₀.₂₅Ti₀.₇₅O₃/Ba₀.₅Pb₀.₅HfO₃ on PrScO₃(001)", "structure": "perovskite", "substrate": "PrScO₃", "face": "(001)", "method": {"program": "dft", "version": "0.2.0 for most permittivities and relaxations of superlattices", "settings": "PAW at 520 eV. Each layer is relaxed in r²SCAN as a strained bulk crystal. Its band edges are those of a dielectric-dependent hybrid, which is PBE0 with its share of exact exchange set once to the inverse of the layer's electronic permittivity in r²SCAN. r²SCAN adds the shifts from a finer k-mesh and from spin–orbit coupling. The potentials at the atoms of an r²SCAN superlattice line up the two layers, whose middles are held while the interfaces relax, and the barriers are the mean of its two interfaces'."}, "check_against_measurements": {"summary": "The barrier for holes was compared with five measured junctions (Schafranek et al., 2011; Treske et al., 2015; Baniecki et al., 2017; Kim et al., 2019; Hoffmann et al., 2026), which are too few for a verdict. Two of the five are photoemission values that their authors think 0.3 and 0.4 eV too small, and two more junctions were left out since laboratories disagree. Its mean error was 0.58 eV in a value, more than the measured values' mean size of 0.34 eV, and 0.43 eV in a change between two junctions, which beats predicting no change (0.73 eV) only through one of the five. Two barriers calculated as 1.1 eV were measured as 0.16 and 0.30 eV, and one calculated as −0.54 eV as 0.15 eV. HSE06, which hadn't been chosen beforehand, did better on the same five, with 0.37 eV in a value and 0.16 eV in a change. The barrier for electrons did worse than predicting no change, with a mean error of 1.2 eV on six junctions, whose values were derived from valence offsets and gaps, or from tunnelling fits that their authors call underestimates (Kim et al., 2017 and 2019; Cho et al., 2021). Alloys and the gaps are unchecked.", "properties": {"barrier for holes": {"bar": "missed, with too few cases, an error in a change of 0.43 eV, against a bar of 0.35 and 0.73 for predicting no change, and an error in a value of 0.58 eV, against a bar of 0.17", "least_change_taken_as_resolved": "0.75 eV"}}, "failed": {"barrier for electrons": "an error in a change of 0.83 eV, against a bar of 0.13 and 0.27 for predicting no change"}}, "warnings": "An alloy is one small ordered cell, the interfaces are undoped, and the atoms don't vibrate. Whether a layer could be grown, or would relax its strain, separate or take another structure, is untested. Each bulk layer keeps a centre of inversion, so a ferroelectric is calculated unpolarised. The superlattice's free planes can polarise. In five junctions with a titanate, barring their moves in the plane changed the r²SCAN line-up by up to 0.05 eV. Relaxed in the DFT code's r²SCAN, eleven alloys' lattice constants lay from 0.1% below to 0.8% above the interpolated ones, so an alloy's strains can be out by that much. Two B cations in equal amounts are in rock-salt order, whose gap may be far from a random alloy's. The layers share an AO plane at one interface and a BO₂ plane at the other, and the barriers are the mean of the two. Those planes leave no charge even where the cations' valences differ, so any electron gas is left out.", "definitions": "The barrier for electrons is the second layer's conduction edge less the first's, and that for holes is the first's valence edge less the second's. Of the four methods, the last is the result, and the only one that the check against measurements speaks of. The substrate only sets the lattice in the plane. Strain is positive under tension, against a lattice that in an alloy is interpolated linearly between calculated ones.", "barriers_from_the_first_layer_into_the_second_eV": {"r²SCAN": {"electrons": 1.739, "holes": -0.244}, "HSE06": {"electrons": 1.483, "holes": -0.49}, "dielectric-dependent hybrid": {"electrons": 1.529, "holes": -0.422}, "that hybrid with spin–orbit coupling": {"electrons": 0.727, "holes": -0.427}}, "calculated_alignment": "staggered (type II)", "layers": [{"material": "SrZr₀.₂₅Ti₀.₇₅O₃", "is_an_ordered_model_of_an_alloy": true, "strains_along_the_cell_vectors_in_the_plane_percent": [2.0, 2.0], "principal_strains_in_the_plane_percent": [2.0, 2.0], "strain_along_the_growth_percent": -0.99, "mean_bonds_A": {"Zr–O": 2.082, "Ti–O": 1.987}, "mean_B_O_B_angles_degrees": {"in the plane": 168.3, "across the plane": 165.9}, "electronic_permittivity_r2scan": 5.25, "share_of_exact_exchange": 0.19, "orbitals_of_the_edges_r2scan": {"valence": {"O 2p": 0.993}, "conduction": {"O 2p": 0.01, "Ti 3d": 0.987}}, "gap_eV": {"r²SCAN": 2.361, "HSE06": 3.468, "dielectric-dependent hybrid": 3.662, "that hybrid with spin–orbit coupling": 3.661}, "structure_before_relaxing_A": {"symbols": ["O", "O", "O", "O", "O", "O", "O", "O", "O", "O", "O", "O", "Zr", "Ti", "Ti", "Ti", "Sr", "Sr", "Sr", "Sr"], "cell": [[5.708, 0.0, 0.0], [0.0, 5.708, 0.0], [0.0, 0.0, 7.82046]], "positions": [[1.2843, 1.5697, -0.19551], [4.1383, 1.2843, 0.19551], [1.5697, 4.4237, -0.19551], [4.4237, 4.1383, 0.19551], [0.285402, 0.0, 1.955115], [2.568598, 2.854, 1.955115], [1.2843, 1.5697, 4.10574], [4.1383, 1.2843, 3.71472], [1.5697, 4.4237, 4.10574], [4.4237, 4.1383, 3.71472], [-0.285402, 0.0, 5.865345], [3.139402, 2.854, 5.865345], [0.0, 0.0, 0.0], [2.854, 2.854, 0.0], [0.0, 0.0, 3.91023], [2.854, 2.854, 3.91023], [2.854, 0.0, 1.955115], [0.0, 2.854, 1.955115], [2.854, 0.0, 5.865345], [0.0, 2.854, 5.865345]]}, "structure_after_relaxing_A": {"symbols": ["O", "O", "O", "O", "O", "O", "O", "O", "O", "O", "O", "O", "Zr", "Ti", "Ti", "Ti", "Sr", "Sr", "Sr", "Sr"], "cell": [[5.708, 0.0, 0.0], [0.0, 5.708, 0.0], [0.00316, -0.017894, 7.835739]], "positions": [[1.339941, 1.588782, 7.660844], [4.100018, 1.334157, 0.166769], [1.611142, 4.355948, 7.668971], [4.371218, 4.101324, 0.174896], [0.254058, 0.012558, 2.035355], [2.625314, 2.8624, 1.979399], [1.429836, 1.421176, 4.078319], [4.281851, 1.419826, 3.762133], [1.429309, 4.27028, 4.073606], [4.281324, 4.26893, 3.75742], [5.457102, -0.030453, 5.800385], [3.085846, 2.827706, 5.85634], [-0.0, 0.0, 0.0], [2.854, 2.854, 0.0], [0.00158, -0.008947, 3.91787], [2.85558, 2.845053, 3.91787], [2.853426, -0.043271, 2.018809], [0.002162, 2.819824, 2.021371], [2.857734, 0.025376, 5.81693], [0.000998, 2.870281, 5.814368]]}}, {"material": "Ba₀.₅Pb₀.₅HfO₃", "is_an_ordered_model_of_an_alloy": true, "strains_along_the_cell_vectors_in_the_plane_percent": [-2.61, -2.61], "principal_strains_in_the_plane_percent": [-2.61, -2.61], "strain_along_the_growth_percent": 2.34, "mean_bonds_A": {"Hf–O": 2.074}, "mean_B_O_B_angles_degrees": {"in the plane": 160.0, "across the plane": 174.7}, "electronic_permittivity_r2scan": 5.08, "share_of_exact_exchange": 0.197, "orbitals_of_the_edges_r2scan": {"valence": {"O 2p": 0.781, "Pb 6s": 0.212}, "conduction": {"O 2s": 0.113, "O 2p": 0.086, "Hf 5s": 0.007, "Hf 6s": 0.008, "Hf 5d": 0.035, "Ba 5s": 0.008, "Ba 6s": 0.05, "Pb 6p": 0.692}}, "gap_eV": {"r²SCAN": 3.856, "HSE06": 4.461, "dielectric-dependent hybrid": 4.769, "that hybrid with spin–orbit coupling": 3.961}, "structure_before_relaxing_A": {"symbols": ["O", "O", "O", "O", "O", "O", "O", "O", "O", "O", "O", "O", "Hf", "Hf", "Hf", "Hf", "Ba", "Pb", "Ba", "Pb"], "cell": [[5.708, 0.0, 0.0], [0.0, 5.708, 0.0], [0.0, 0.0, 8.420588]], "positions": [[1.2843, 1.5697, -0.210533], [4.1383, 1.2843, 0.210533], [1.5697, 4.4237, -0.210533], [4.4237, 4.1383, 0.210533], [0.285376, 0.0, 2.105147], [2.568624, 2.854, 2.105147], [1.5697, 1.2843, 4.420826], [4.4237, 1.5697, 3.999761], [1.2843, 4.1383, 4.420826], [4.1383, 4.4237, 3.999761], [-0.285376, 0.0, 6.315441], [3.139376, 2.854, 6.315441], [0.0, 0.0, 0.0], [2.854, 2.854, 0.0], [0.0, 0.0, 4.210294], [2.854, 2.854, 4.210294], [2.854, 0.0, 2.105147], [0.0, 2.854, 2.105147], [2.854, 0.0, 6.315441], [0.0, 2.854, 6.315441]]}, "structure_after_relaxing_A": {"symbols": ["O", "O", "O", "O", "O", "O", "O", "O", "O", "O", "O", "O", "Hf", "Hf", "Hf", "Hf", "Ba", "Pb", "Ba", "Pb"], "cell": [[5.708, 0.0, 0.0], [0.0, 5.708, 0.0], [0.0, -0.025158, 8.481683]], "positions": [[1.173607, 1.656457, 8.428452], [4.034869, 1.182226, 0.035994], [1.673131, 4.500617, 8.44569], [4.534393, 4.026385, 0.053232], [0.057035, -0.006289, 2.120421], [2.71591, 2.847711, 2.120421], [1.673131, 1.169647, 4.276835], [4.534393, 1.669036, 4.18761], [1.173607, 4.013806, 4.294073], [4.034869, 4.513195, 4.204848], [5.650965, -0.018868, 6.361263], [2.99209, 2.835132, 6.361263], [0.0, 0.0, -0.0], [2.854, 2.854, -0.0], [0.0, -0.012579, 4.240842], [2.854, 2.841421, 4.240842], [2.867117, -0.006289, 2.120421], [0.096591, 2.847711, 2.120421], [2.840883, -0.018868, 6.361263], [-0.096591, 2.835132, 6.361263]]}}], "superlattice": {"thicknesses_A": {"Ba₀.₅Pb₀.₅HfO₃": 23.3, "SrZr₀.₂₅Ti₀.₇₅O₃": 25.5}, "atoms_held": [1, 3, 6, 8, 11, 14, 17, 20, 23, 26, 29, 31, 34, 36, 39, 42, 45, 48, 51, 53, 56, 59, 63, 66, 70, 73, 76, 79, 82, 85, 89, 92, 95, 98, 102, 105, 108, 111, 115, 118], "structure_before_relaxing_A": {"symbols": ["O", "O", "O", "O", "O", "O", "O", "O", "O", "O", "O", "O", "O", "O", "O", "O", "O", "O", "O", "O", "O", "O", "O", "O", "O", "O", "O", "O", "O", "O", "O", "O", "O", "Hf", "Hf", "Hf", "Hf", "Hf", "Hf", "Hf", "Hf", "Hf", "Hf", "Hf", "Ba", "Ba", "Ba", "Pb", "Pb", "Pb", "Ba", "Ba", "Pb", "Pb", "Pb", "O", "O", "O", "O", "O", "O", "O", "O", "O", "O", "O", "O", "O", "O", "O", "O", "O", "O", "O", "O", "O", "O", "O", "O", "O", "O", "O", "O", "O", "O", "O", "O", "O", "O", "O", "O", "O", "O", "O", "Zr", "Zr", "Zr", "Ti", "Ti", "Ti", "Ti", "Ti", "Ti", "Ti", "Ti", "Ti", "Ti", "Sr", "Sr", "Sr", "Sr", "Sr", "Sr", "Sr", "Sr", "Sr", "Sr", "Sr", "Sr", "Sr"], "cell": [[5.708, 0.0, 0.0], [0.0, 5.708, 0.0], [0.01027, -0.12734, 48.79078]], "positions": [[1.183877, 1.554275, 48.737549], [1.173607, 1.656457, 8.428452], [1.173607, 1.631299, 16.910135], [4.034869, 1.157068, 8.517677], [4.034869, 1.13191, 16.99936], [1.683401, 4.398435, 48.754787], [1.673131, 4.500617, 8.44569], [1.673131, 4.475459, 16.927373], [4.534393, 4.001227, 8.534915], [4.534393, 3.976069, 17.016598], [0.057035, 5.701711, 2.120421], [0.057035, 5.676553, 10.602104], [0.057035, 5.651395, 19.083787], [2.71591, 2.847711, 2.120421], [2.71591, 2.822553, 10.602104], [2.71591, 2.797395, 19.083787], [1.673131, 1.169647, 4.276835], [1.673131, 1.144489, 12.758518], [1.673131, 1.119331, 21.240201], [4.534393, 1.669036, 4.18761], [4.534393, 1.643878, 12.669293], [4.534393, 1.61872, 21.150976], [1.173607, 4.013806, 4.294073], [1.173607, 3.988648, 12.775756], [1.173607, 3.96349, 21.257439], [4.034869, 4.513195, 4.204848], [4.034869, 4.488037, 12.686531], [4.034869, 4.462879, 21.168214], [5.650965, 5.689132, 6.361263], [5.650965, 5.663974, 14.842946], [2.99209, 2.835132, 6.361263], [2.99209, 2.809974, 14.842946], [2.99209, 2.784816, 23.324629], [0.0, -0.0, -0.0], [5.708, 5.682842, 8.481683], [5.708, 5.657684, 16.963366], [2.854, 2.828842, 8.481683], [2.854, 2.803684, 16.963366], [5.708, 5.695421, 4.240842], [5.708, 5.670263, 12.722525], [5.708, 5.645105, 21.204208], [2.854, 2.841421, 4.240842], [2.854, 2.816263, 12.722525], [2.854, 2.791105, 21.204208], [2.867117, 5.701711, 2.120421], [2.867117, 5.676553, 10.602104], [2.867117, 5.651395, 19.083787], [0.096591, 2.847711, 2.120421], [0.096591, 2.822553, 10.602104], [0.096591, 2.797395, 19.083787], [2.840883, 5.689132, 6.361263], [2.840883, 5.663974, 14.842946], [5.611409, 2.835132, 6.361263], [5.611409, 2.809974, 14.842946], [5.611409, 2.784816, 23.324629], [1.337571, 1.533018, 25.108668], [1.340731, 1.515124, 32.944407], [1.343891, 1.49723, 40.780146], [4.100808, 1.260499, 25.450332], [4.103968, 1.242605, 33.286071], [4.107128, 1.224711, 41.12181], [4.100018, 1.334157, 0.166769], [1.608772, 4.300184, 25.116795], [1.611932, 4.28229, 32.952534], [1.615092, 4.264396, 40.788273], [4.372008, 4.027666, 25.458459], [4.375168, 4.009772, 33.294198], [4.378328, 3.991878, 41.129937], [4.371218, 4.101324, 0.174896], [0.254848, -0.0611, 27.318918], [0.258008, -0.078994, 35.154657], [0.261168, -0.096888, 42.990396], [2.626104, 2.788742, 27.262962], [2.629264, 2.770848, 35.098701], [2.632424, 2.752954, 42.93444], [1.430626, 1.347518, 29.361882], [1.433786, 1.329624, 37.197621], [1.436946, 1.31173, 45.03336], [4.282641, 1.346168, 29.045696], [4.285801, 1.328274, 36.881435], [4.288961, 1.31038, 44.717174], [1.430099, 4.196622, 29.357169], [1.433259, 4.178728, 37.192908], [1.436419, 4.160834, 45.028647], [4.282114, 4.195272, 29.040983], [4.285274, 4.177378, 36.876722], [4.288434, 4.159484, 44.712461], [5.454732, 5.621783, 23.248209], [5.457892, 5.603889, 31.083948], [5.461052, 5.585995, 38.919687], [5.464212, 5.568101, 46.755426], [3.086636, 2.754048, 31.139903], [3.089796, 2.736154, 38.975642], [3.092956, 2.71826, 46.811381], [5.70879, 5.634342, 25.283563], [5.71195, 5.616448, 33.119302], [5.71511, 5.598554, 40.955041], [2.85479, 2.780342, 25.283563], [2.85795, 2.762448, 33.119302], [2.86111, 2.744554, 40.955041], [2.854, 2.854, -0.0], [5.71037, 5.625395, 29.201433], [5.71353, 5.607501, 37.037172], [5.71669, 5.589607, 44.872911], [2.85637, 2.771395, 29.201433], [2.85953, 2.753501, 37.037172], [2.86269, 2.735607, 44.872911], [2.854216, 5.591071, 27.302372], [2.857376, 5.573177, 35.138111], [2.860536, 5.555283, 42.97385], [5.710952, 2.746166, 27.304934], [5.714112, 2.728272, 35.140673], [0.009272, 2.710378, 42.976412], [2.855364, -0.030388, 23.264754], [2.858524, -0.048282, 31.100493], [2.861684, -0.066176, 38.936232], [2.864844, -0.08407, 46.771971], [5.709788, 2.796623, 31.097931], [5.712948, 2.778729, 38.93367], [5.716108, 2.760835, 46.769409]]}, "structure_after_relaxing_A": {"symbols": ["O", "O", "O", "O", "O", "O", "O", "O", "O", "O", "O", "O", "O", "O", "O", "O", "O", "O", "O", "O", "O", "O", "O", "O", "O", "O", "O", "O", "O", "O", "O", "O", "O", "Hf", "Hf", "Hf", "Hf", "Hf", "Hf", "Hf", "Hf", "Hf", "Hf", "Hf", "Ba", "Ba", "Ba", "Pb", "Pb", "Pb", "Ba", "Ba", "Pb", "Pb", "Pb", "O", "O", "O", "O", "O", "O", "O", "O", "O", "O", "O", "O", "O", "O", "O", "O", "O", "O", "O", "O", "O", "O", "O", "O", "O", "O", "O", "O", "O", "O", "O", "O", "O", "O", "O", "O", "O", "O", "O", "Zr", "Zr", "Zr", "Ti", "Ti", "Ti", "Ti", "Ti", "Ti", "Ti", "Ti", "Ti", "Ti", "Sr", "Sr", "Sr", "Sr", "Sr", "Sr", "Sr", "Sr", "Sr", "Sr", "Sr", "Sr", "Sr"], "cell": [[5.708, 0.0, 0.0], [0.0, 5.708, 0.0], [0.01027, -0.12734, 48.79078]], "positions": [[1.501395, 1.302972, 48.685329], [1.173607, 1.656457, 8.428452], [1.175947, 1.621953, 16.897691], [4.034869, 1.157068, 8.517677], [4.038942, 1.134601, 17.020241], [1.42464, 4.08512, 48.652727], [1.673131, 4.500617, 8.44569], [1.6698, 4.470484, 16.913452], [4.534393, 4.001227, 8.534915], [4.523667, 3.979715, 17.009961], [0.09855, 5.57358, 2.125431], [0.057035, 5.676553, 10.602104], [0.080825, 5.579808, 19.074837], [2.64155, 2.895449, 2.073106], [2.71591, 2.822553, 10.602104], [2.669175, 2.799722, 19.094808], [1.675753, 1.164657, 4.245388], [1.673131, 1.144489, 12.758518], [1.711907, 1.063386, 21.353239], [4.52571, 1.658904, 4.133566], [4.534393, 1.643878, 12.669293], [4.574426, 1.653796, 21.012483], [1.143592, 3.984189, 4.301994], [1.173607, 3.988648, 12.775756], [1.175388, 3.957561, 21.322902], [4.018541, 4.529433, 4.187711], [4.034869, 4.488037, 12.686531], [3.999211, 4.483338, 21.201292], [5.651242, 5.710495, 6.354865], [5.650965, 5.663974, 14.842946], [2.998035, 2.829598, 6.343113], [2.99209, 2.809974, 14.842946], [3.113045, 2.736971, 23.318139], [0.016963, 0.002299, 0.04464], [5.708, 5.682842, 8.481683], [5.70816, 5.657605, 16.953432], [2.854, 2.828842, 8.481683], [2.847215, 2.801707, 16.970154], [5.711611, 5.702987, 4.24475], [5.708, 5.670263, 12.722525], [5.697909, 5.632472, 21.176069], [2.865856, 2.849596, 4.196591], [2.854, 2.816263, 12.722525], [2.855352, 2.765097, 21.233683], [2.894691, 5.742078, 2.044326], [2.867117, 5.676553, 10.602104], [2.865429, 5.65047, 19.09756], [0.205571, 2.970253, 2.112109], [0.096591, 2.822553, 10.602104], [0.088998, 2.846491, 19.060652], [2.839653, 5.690869, 6.347781], [2.840883, 5.663974, 14.842946], [5.610221, 2.818647, 6.350845], [5.611409, 2.809974, 14.842946], [5.588283, 2.664898, 23.268329], [1.635973, 1.240886, 25.199802], [1.340731, 1.515124, 32.944407], [1.32105, 1.521859, 40.788705], [4.375824, 1.510523, 25.535607], [4.103968, 1.242605, 33.286071], [4.077971, 1.202592, 41.126897], [4.25152, 1.496782, 0.117601], [1.396287, 4.057316, 25.118868], [1.611932, 4.28229, 32.952534], [1.635929, 4.290667, 40.797704], [4.127396, 4.284782, 25.45581], [4.375168, 4.009772, 33.294198], [4.403011, 3.967675, 41.137388], [4.187537, 4.286415, 0.039571], [0.262116, -0.194148, 27.33595], [0.258008, -0.078994, 35.154657], [0.242774, -0.042465, 43.009822], [2.617069, 2.759247, 27.276265], [2.629264, 2.770848, 35.098701], [2.631829, 2.793576, 42.939863], [1.396957, 1.320567, 29.363929], [1.433786, 1.329624, 37.197621], [1.454784, 1.351531, 45.027544], [4.321023, 1.318186, 29.036548], [4.285801, 1.328274, 36.881435], [4.23145, 1.335659, 44.731463], [1.476216, 4.1658, 29.401158], [1.433259, 4.178728, 37.192908], [1.408645, 4.195893, 45.047084], [4.246127, 4.161744, 29.056158], [4.285274, 4.177378, 36.876722], [4.323355, 4.184926, 44.762163], [5.463994, 5.775907, 23.239705], [5.453006, 5.547978, 31.083506], [5.461052, 5.585995, 38.919687], [5.508515, 5.676286, 46.787765], [3.098566, 2.708302, 31.153365], [3.089796, 2.736154, 38.975642], [3.037145, 2.736575, 46.833109], [5.701447, 5.63695, 25.290081], [5.71195, 5.616448, 33.119302], [5.7166, 5.571022, 40.969671], [2.830502, 2.774113, 25.334786], [2.85795, 2.762448, 33.119302], [2.857817, 2.714542, 40.957646], [2.904499, 2.850082, -0.034327], [5.711731, 5.801869, 29.203776], [5.71353, 5.607501, 37.037172], [5.72193, 5.416706, 44.908012], [2.857138, 2.945168, 29.224318], [2.85953, 2.753501, 37.037172], [2.849869, 2.561952, 44.868094], [2.852286, 5.731061, 27.298506], [2.857376, 5.573177, 35.138111], [2.859686, 5.457043, 42.974715], [5.705798, 2.882431, 27.3017], [5.714112, 2.728272, 35.140673], [0.001919, 2.620883, 42.982588], [2.83821, -0.167807, 23.332785], [2.861797, 0.029596, 31.124001], [2.861684, -0.066176, 38.936232], [2.881986, -0.203802, 46.81632], [5.708712, 2.871322, 31.123198], [5.712948, 2.778729, 38.93367], [5.728698, 2.651565, 46.843772]]}}, "run_times": ["r²SCAN relaxation of a strained layer in the DFT code, 4 runs (20 atoms): 58 to 88 s each on 16 vCPUs (AMD EPYC, Intel Xeon).", "r²SCAN bands and permittivity of a strained layer in the DFT code, 2 runs (20 atoms): 168 to 226 s each on 16 vCPUs (Intel Xeon).", "r²SCAN, HSE06, dielectric-dependent hybrid and spin–orbit levels of a strained layer in the DFT code, 2 runs (20 atoms): 229 to 276 s each on 16 vCPUs (AMD EPYC, Intel Xeon).", "r²SCAN relaxation of the superlattice (120 atoms): 323 s on 16 vCPUs (AMD EPYC)."]}